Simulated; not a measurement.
{"property": "capture of carriers at a defect's level", "host": "4H-SiC", "formula": "SiC", "space_group": "P6_3mc", "defect": "N on a site of C next to a vacancy of C", "symbol": "N_C–v_C", "level": "(0/-1)", "lies_on": "the hexagonal site of C and the quasi-cubic site of C", "series": ["Capture at the levels of N_C–v_C in 4H-SiC", "Capture at the (0/-1) level of N_C in 4H-SiC, alone and with a neighbouring defect", "Capture at the (0/-1) level of v_C in 4H-SiC, alone and with a neighbouring defect"], "method": "Every value is calculated by DFT, and not measured, in our plane-wave PAW DFT code. Each is under its method's name: the screened hybrid HSE06; DD-r²SCAN, which is r²SCAN with a share of 1/ε∞ = 0.151 of unscreened exact exchange; the middle-range hybrid HISS; or plain r²SCAN, whose gap is too narrow. The cell has 160 sites, on r²SCAN's lattice, with a shifted 2×2×2 k-mesh and smooth cutoffs centred on 480 eV (HSE06 and HISS) and 510 eV (DD-r²SCAN and r²SCAN). Each charge's start came from a search of many sites, shapes and spins in r²SCAN and HSE06, on an earlier build. HSE06 relaxed those starts. To find two states that a downhill path joins, one charge's structure is then given the other charge and relaxed. Each method relaxed both states at those spins, and followed each along the line through the minima, with closed shells kept unpolarised. Lower electronic states were searched for at both minima's structures, and not at the other points. The points take a looser SCF tolerance than the default, which moved a test's energy by under 0.2 meV. Where the carrier leaves its orbital on the defect, the difference of the two curves is extended as a straight line. Levels have Kumagai and Oba's correction (Phys. Rev. B 89, 195205), and count from that method's own band edges. The ions beyond the cell are added, as a second vibration that a point charge displaces, to the relaxation energies, Huang–Rhys factors, light, barriers and cross-sections. Cross-sections follow Alkauskas, Yan and Van de Walle (Phys. Rev. B 90, 075202), on each method's anharmonic curves. All take HSE06's electron–phonon coupling with the bands within 26 meV of the edge, uncorrected for the cell's charge, and a point charge's Sommerfeld factor at HSE06's harmonic mean mass. That analysis is by our own code. There is no spin–orbit coupling, dispersion term, vibrational entropy or narrowing of the gap by vibrations.", "lab_check": {"result": "This kind missed most of the marks that were set before it was compared with measurements. Only its levels passed. The figures are HSE06's, mostly for Si, Ge and GaN, and no gate oxide or silicon nitride was checked.", "levels": "Passed in HSE06 and DD-r²SCAN, and missed in the other two. 55 of 57 were found, and missed by 0.13 eV on average (10% of the gap), and by up to 0.67. DD-r²SCAN's missed by 0.13, HISS's by 0.18 and r²SCAN's by 0.28. Differences within a host missed by 0.14 eV, which is 90% of their mean size, though those over 0.2 eV had the right sign in 93% of pairs. The only three in oxides (Ga₂O₃ and ZnO) were all about 0.4 eV too shallow (34 to 71% of their depth). HSE06's gaps of GaN and AlN are 8% too narrow, and the other hybrids' 5 to 16% too wide. Oxides' gaps may be further off.", "relaxation_energies": "Missed. 20 were too large by 0.17 eV on average (53% of the measured mean), as an offset and not a factor, and the other hybrids' were larger still. In GaN about 0.07 eV of that comes from how the measured ones are defined. Changes within a host were good to 28%, and those over 0.1 eV had the right sign in 96% of pairs. Ten phonon energies were 37% too low, largely as they leave out the ions beyond the cell.", "light": "Missed. All 16 energies were too low, by 0.45 eV on average (17%; DD-r²SCAN's missed by 12% and HISS's by 11%) and by up to 1.3 in ZnO, though changes over 0.2 eV within a host all had the right sign. Ten widths in GaN were within 11% on average, but their order was unreliable.", "cross_sections": "Missed badly. 30 of 44 got a value. The 16 that release under three times their relaxation energy were off by a median factor of 10, and by up to 10⁵. The other 14 were off by a median factor of about 6,000, and by up to 10¹⁰ or more, nearly all too low, as were all 7 at attractive centres.", "barriers": "Missed. The cross-sections' own had a value for only 11, which missed by 0.02 eV on average, or as much as their size. Of the 16 classical barriers on the curves, 8 were under 0.1 eV, and the rest were 0.12 to 2.3 eV. So a high barrier or a small cross-section here doesn't show that the real capture is slow."}, "known_error": "A random sample, of 69 levels of 25 defects, was repeated in HSE06 in a cell about twice as large, at one k-point. In gaps over 2 eV the levels moved by 0.3% of the gap on average, the relaxation energies by 1.5% of their mean and the barriers by 5% of theirs. In narrower gaps those were 1.3%, 7% and 27%, the last mostly in a few cases. Cross-sections typically moved under twofold, but at worst by over 10⁵ (in Ge). By the later, fuller set of those repeats, about one in nine distances between the minima, and one in seven Huang–Rhys factors, moved by 10% or more. Searching 26 crossings in all coordinates changed their barriers by about 20% of their mean, and lowered 5 by over 0.1 eV. In a small cell, VASP's HSE06 repeated 172 sums of the two relaxation energies to 0.3% of their mean in the wider gaps, and to 0.5% in the narrower. In one more it ended in another electronic state, and was 55% higher. A barrier that rests on an extended curve is rough. Searching 61 defects again, with three times the random moves, found a lower state at 7 of their 183 stable charges (4%).", "definitions": "Q is the mass-weighted distance along the straight line from the higher charge's minimum (x = 0) to the lower's (x = 1). A charge's relaxation energy is its energy at the other's structure above its own minimum. Its phonon energy is from the cell's curvature along Q about that minimum, and its Huang–Rhys factor counts the phonons in its relaxation. A barrier on the curves is the least classical energy at which the two states meet, with the carrier at its band's edge. Tunnelling or a crossing off the line can make a real activation energy far lower, and a repulsive centre's field adds to it. Marcus's is (released − λ)²/4λ, for the mean relaxation energy λ, where the two are within twofold. A capture is inverted if it releases more than the final charge's relaxation energy. Light's energies are vertical ones, between the level and that band's edge. They're given where they lie in the gap and both charges keep the carrier on the defect, and don't show that it glows. A width is at half height, for a Gaussian. It takes one vibration along the line for all those in the cell, and so is narrower than they would give wherever soft and stiff ones both take part. A cross-section is for direct capture by many phonons alone, into one final structure, and is the coefficient over √(3kT/m), with the density-of-states mass. It leaves out capture through excited or hydrogen-like states, other vibrations, Auger capture and light, so a real one can be far larger. The carrier is taken to be in its band, though many oxides trap holes by themselves. A host's atom between the sites, with an empty site beside it, has sometimes just swung aside by about 1 Å, with its bonds whole. A small v is a vacancy.", "band_gap_eV": {"HSE06": 3.14, "DD-r²SCAN": 3.5, "HISS": 3.68, "r²SCAN": 2.61}, "level_above_valence_band_eV": {"HSE06": 2.1, "DD-r²SCAN": 2.26, "HISS": 2.43, "r²SCAN": 1.73}, "distance_between_the_minima_u½Å": {"HSE06": 1.21, "DD-r²SCAN": 1.28, "HISS": 1.32, "r²SCAN": 1.22}, "longest_move_of_an_atom_Å": {"HSE06": 0.17, "DD-r²SCAN": 0.19, "HISS": 0.2, "r²SCAN": 0.18}, "part_of_each_relaxation_energy_from_ions_beyond_the_cell_eV": 0.09, "states": [{"charge": 0, "net_spin_μB": 1, "structure_in_HSE06": "One N lies on a 4-fold site of C, with 3 Si at 1.79 to 1.80 Å. A 4-fold site of C is empty, 3.25 Å from the N. Of the host's other atoms, these have drawn together: Si–Si from 3.08 to 2.37 Å.", "relaxation_energy_eV": {"HSE06": 0.47, "DD-r²SCAN": 0.5, "HISS": 0.55, "r²SCAN": 0.45}, "phonon_energy_meV": {"HSE06": 46, "DD-r²SCAN": 46, "HISS": 47, "r²SCAN": 45}, "Huang_Rhys_factor": {"HSE06": 9.0, "DD-r²SCAN": 9.8, "HISS": 11.0, "r²SCAN": 8.8}}, {"charge": -1, "net_spin_μB": 0, "structure_in_HSE06": "One N lies on a 4-fold site of C, with 3 Si at 1.79 Å. A 4-fold site of C is empty, 3.26 Å from the N. Of the host's other atoms, these have drawn together: Si–Si from 3.08 to 2.43 Å, Si–Si from 3.08 to 2.32 Å and Si–Si from 3.08 to 2.43 Å.", "relaxation_energy_eV": {"HSE06": 0.51, "DD-r²SCAN": 0.55, "HISS": 0.59, "r²SCAN": 0.5}, "phonon_energy_meV": {"HSE06": 52, "DD-r²SCAN": 52, "HISS": 52, "r²SCAN": 51}, "Huang_Rhys_factor": {"HSE06": 8.8, "DD-r²SCAN": 9.6, "HISS": 10.0, "r²SCAN": 8.8}}], "electron_capture": {"reaction": "N_C–v_C(0) + e⁻ → N_C–v_C(-1)", "centre": "neutral", "energy_released_eV": {"HSE06": 1.04, "DD-r²SCAN": 1.24, "HISS": 1.25, "r²SCAN": 0.88}, "barrier_on_the_curves_eV": {"r²SCAN": 0.07}, "Marcus's_barrier_eV": {"HSE06": 0.15, "DD-r²SCAN": 0.24, "HISS": 0.2, "r²SCAN": 0.08}, "emitted_light_eV": {"HSE06": 0.53, "DD-r²SCAN": 0.69, "HISS": 0.66, "r²SCAN": 0.38}, "its_width_at_0_K_eV": {"HSE06": 0.41, "DD-r²SCAN": 0.42, "HISS": 0.43}, "absorbed_light_that_frees_the_carrier_eV": {"HSE06": 1.51, "DD-r²SCAN": 1.74, "HISS": 1.8, "r²SCAN": 1.33}, "direct_multiphonon_cross_section_at_300_K_cm²": {"HSE06": 1.2e-17, "DD-r²SCAN": 2.5e-18, "HISS": 4.3e-18, "r²SCAN": 4.4e-17}, "its_range_among_the_hybrids_in_decades": 0.7, "in_HSE06": {"coupling_eV_per_u½Å": 0.0081, "coupling_taken_at": "N_C–v_C(-1)", "Sommerfeld_factor_at_300_K": 1.0, "coefficient_at_300_K_cm³_per_s": 2.3e-10, "cross_section_cm²": {"150 K": 1.1e-17, "450 K": 1.5e-17}, "its_activation_energy_near_300_K_eV": 0.01}}, "hole_capture": {"reaction": "N_C–v_C(-1) + h⁺ → N_C–v_C(0)", "centre": "attractive", "energy_released_eV": {"HSE06": 2.1, "DD-r²SCAN": 2.26, "HISS": 2.43, "r²SCAN": 1.73}, "barrier_rests_on_an_extended_curve_in": "r²SCAN", "barrier_on_the_curves_eV": {"HSE06": "not found, as too few points count", "DD-r²SCAN": "not found, as too few points count", "HISS": "not found, as too few points count"}, "Marcus's_barrier_eV": {"HSE06": 1.32, "DD-r²SCAN": 1.44, "HISS": 1.53, "r²SCAN": 0.83}, "emitted_light_eV": {"HSE06": 1.63, "DD-r²SCAN": 1.76, "HISS": 1.89, "r²SCAN": 1.28}, "its_width_at_0_K_eV": {"HSE06": 0.39, "DD-r²SCAN": 0.39, "HISS": 0.41, "r²SCAN": 0.37}, "absorbed_light_that_frees_the_carrier_eV": {"HSE06": 2.61, "DD-r²SCAN": 2.81, "HISS": 3.02, "r²SCAN": 2.23}, "doubts_on_the_cross_section": "An attractive centre often captures much faster through its hydrogen-like states.", "direct_multiphonon_cross_section_at_300_K_cm²": {"r²SCAN": 5.5e-20}, "in_HSE06": {"coupling_eV_per_u½Å": 0.06, "coupling_taken_at": "N_C–v_C(0)", "Sommerfeld_factor_at_300_K": 13.0}}, "agreement_between_methods": {"the_level_lies": {"in the gap's upper half": "HSE06, DD-r²SCAN, HISS and r²SCAN"}, "the_electron's_capture_is": {"inverted": "HSE06, DD-r²SCAN, HISS and r²SCAN"}, "the_hole's_capture_is": {"inverted": "HSE06, DD-r²SCAN, HISS and r²SCAN"}, "range_of_λ_among_the_hybrids_as_percent_of_its_mean": 14}, "atoms_in_HSE06": {"orbital_that_takes_the_carrier": "By Löwdin's projections at x = 0.5 and one k-point, which can make like atoms differ, it has 22% on Si6 (mostly p), 22% on Si5 (mostly p), 9% on Si1 (mostly p), 7% on C2 (mostly p) and 7% on C1 (mostly p), and 7% on the half of the atoms that is furthest from the defect.", "bonds_and_near_distances_that_change_most_Å_from_0_to_-1": ["Si1–Si6 2.636 → 2.434", "Si5–Si1 2.626 → 2.432", "Si1–C2 2.012 → 2.134", "Si1–C1 2.012 → 2.132", "Si7–Si6 3.252 → 3.177", "Si5–Si7 3.249 → 3.176", "Si7–Si1 2.368 → 2.324", "C3–Si6 1.919 → 1.961"], "shortest_distances_between_a_vacancy's_neighbours_Å": ["Si–Si 2.37 → 2.32 (3.08 in the perfect crystal)", "Si–Si 2.63 → 2.43 (3.08 in the perfect crystal)", "Si–Si 2.64 → 2.43 (3.08 in the perfect crystal)", "Si–Si 3.15 → 3.15 (3.08 in the perfect crystal)", "Si–Si 3.25 → 3.18 (3.08 in the perfect crystal)", "Si–Si 3.25 → 3.18 (3.08 in the perfect crystal)"], "columns": "atom | place at x = 0, in Å from the defect's middle | move to x = 1, in Å | moments at x = 0 and 1, in μB | Bader charges likewise", "nearest_atoms": ["N1 | -0.76 -0.44 1.37 | 0.00 0.00 0.01 | -0.01 0.00 | -2.33 -2.34", "Si1 | -0.30 -0.17 -1.22 | 0.15 0.08 0.04 | 0.12 0.00 | 1.36 1.56", "Si2 | 0.74 0.43 1.83 | 0.01 0.00 -0.01 | 0.01 0.00 | 2.93 2.92", "Si3 | -0.77 -2.18 1.80 | 0.00 0.00 -0.01 | 0.00 0.00 | 2.93 2.93", "Si4 | -2.27 0.43 1.80 | 0.01 0.00 -0.01 | 0.00 0.00 | 2.93 2.93", "Si5 | 0.67 2.20 -0.66 | -0.06 -0.04 -0.03 | 0.19 0.00 | 2.11 1.82", "Si6 | 2.25 -0.52 -0.66 | -0.06 -0.03 -0.03 | 0.20 0.00 | 2.11 1.82", "Si7 | 0.62 0.36 -3.34 | 0.03 0.02 0.02 | 0.03 0.00 | 1.97 1.74", "C1 | -0.69 -2.14 -1.40 | 0.00 0.00 0.00 | 0.04 0.00 | -2.75 -2.73", "C2 | -2.20 0.48 -1.40 | 0.00 0.00 0.00 | 0.04 0.00 | -2.75 -2.73", "C3 | 3.77 0.42 -1.35 | -0.01 -0.01 0.00 | 0.01 0.00 | -2.81 -2.81"]}, "curves_in_HSE06": {"columns": "x | Q in u½Å | the cell's energy in eV above its own minimum, of N_C–v_C(0) | of N_C–v_C(-1). Brackets mark a point that the curve leaves out, as one charge's electrons are changing their state there or before it, and a dash one that wasn't obtained.", "points": ["-2.75 | -3.32 | 2.489 | –", "-1.99 | -2.41 | 1.390 | (2.901)", "-1.28 | -1.55 | 0.592 | 1.881", "-0.61 | -0.74 | 0.136 | 1.014", "0.00 | 0.00 | 0.000 | 0.422", "0.25 | 0.30 | 0.023 | 0.245", "0.50 | 0.60 | 0.095 | 0.112", "0.75 | 0.91 | 0.215 | 0.029", "1.00 | 1.21 | 0.384 | 0.000", "1.55 | 1.88 | 0.938 | 0.157", "2.07 | 2.50 | 1.685 | 0.623", "2.57 | 3.11 | (2.657) | 1.421", "3.07 | 3.72 | (3.954) | 2.620"]}, "host_crystal": {"primitive_cell_Å": ["3.0779 0.0000 0.0000", "-1.5390 2.6655 0.0000", "0.0000 0.0000 10.0772"], "supercell_matrix": [[0, 4, 0], [2, -1, -1], [-5, -2, 0]], "nearest_image_Å": 12.3, "means_over_directions_in_r²SCAN": {"optical_permittivity": 6.64, "static_permittivity": 10.0, "mean_longitudinal_optical_phonon_meV": 121}, "masses_of_one_band_and_valley_in_HSE06": {"electron": {"density_of_states": 0.35, "harmonic_mean": 0.34}, "hole": {"density_of_states": 1.6, "harmonic_mean": 0.68}}}, "run_times": ["HSE06 relaxation and search for lower electronic states in our DFT code, 3 runs (159 atoms): 22 to 29 s each on one H100.", "HSE06 in our DFT code: both charges' relaxations, the points of both curves, and the searches for lower electronic states (159 atoms): 204 s on one H100.", "HSE06 relaxation of the perfect supercell, and band edges in the primitive cell, in our DFT code (160 atoms): 14 s on one H200.", "HSE06 electron–phonon couplings with the band edges in our DFT code (159 atoms): 140 s on one H100.", "DD-r²SCAN in our DFT code: both charges' relaxations, the points of both curves, and the searches for lower electronic states (159 atoms): 289 s on one H100.", "DD-r²SCAN relaxation of the perfect supercell, and band edges in the primitive cell, in our DFT code (160 atoms): 15 s on one H200.", "HISS in our DFT code: both charges' relaxations, the points of both curves, and the searches for lower electronic states (159 atoms): 245 s on one H100.", "HISS relaxation of the perfect supercell, and band edges in the primitive cell, in our DFT code (160 atoms): 38 s on one H200.", "r²SCAN in our DFT code: both charges' relaxations, the points of both curves, and the searches for lower electronic states (159 atoms): 1,425 s on 32 vCPUs (AMD EPYC 9755).", "r²SCAN relaxation of the perfect supercell, and band edges in the primitive cell, in our DFT code (160 atoms): 17 s on 32 vCPUs (AMD EPYC)."]}